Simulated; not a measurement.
{"formula": "Zn2SiO4", "space_group": "I-42d", "property": "surface energy and band edges", "of": {"face": "(1 1 0)", "termination": "O, with O at 0.15 Å and Zn at 0.57 Å beneath it as cut"}, "method": {"name": "r²SCAN on a slab, with HSE06 for the band edges that are marked so", "program": "dft", "known_error": "In our tests on ten faces, ionisation energies were on average 0.4 eV off in HSE06 and 0.8 in r²SCAN, and up to 1.1 and 1.7 too low (MgO), and seven faces' affinities 0.3 and 0.4 eV off on average, and up to 0.9 and 1.2; the surface energy is untested."}, "notes": ["The band edges are the crystal's own, and leave out the face's states in the gap.", "The cut breaks 12.5 Zn–O (1.96 Å) bonds per nm², for the two new faces together.", "The slab is bare and stoichiometric. A learned potential (PET-OMat) chose its cut and starting positions, from which r²SCAN relaxed it, with its middle held. A reconstruction may have been missed.", "The remaining notes are on the crystal's structure and ground state.", "The measured crystal that matches it was made under high pressure, and may be only metastable at normal pressure.", "A real form can lie above another if it is made at high pressure or temperature. DFT can also misrank two forms, as r²SCAN puts rutile above anatase, and hcp Co above bcc.", "The gap in r²SCAN is typically 20 to 30% too narrow, by our tests."], "caution": "The crystal's structure or ground state is in some doubt; see the notes after the results.", "values": {"surface_energy_J_per_m2": 1.11, "ionisation_energy_eV": 8.7, "electron_affinity_eV": 5.3, "ionisation_energy_hse06_eV": 9.64, "electron_affinity_hse06_eV": 4.9, "gap_at_face_eV": 2.62, "filled_surface_states_above_valence_top_eV": 0.78, "tensile_surface_stress_averaged_over_directions_N_per_m": -1.1, "outer_atoms_move_out_from_slab_middle_A": {"O": -0.12}}, "structure": {"cell": {"a": 7.013, "c": 6.441}, "sites": [["Zn", "8d", 0.3438, 0.25, 0.125], ["Si", "4a", 0, 0, 0], ["O", "16e", 0.0151, 0.693, 0.3921]], "relaxed_in": "r²SCAN", "starting_structure": "a measured one from the Crystallography Open Database", "slab": {"atoms": 70, "thickness_A": 24.8, "surface_cell": {"a": 5.91, "b": 5.91, "gamma": 114.0}}}, "ground_state": {"method": "r²SCAN", "program": "dft", "energy_above_hull_meV_per_atom": 16, "magnetic_order": "none"}, "notes_on_the_results": {"notes": ["The remaining notes are on the crystal's structure and ground state.", "The crystal lies 16 meV per atom above another structure of this formula, a measured one (COD 9007627) in space group R-3."]}, "run_times": {"this_property": ["The learned potential PET-OMat, first guess at the structure, which DFT may not use (14 atoms): 11 s on 4 vCPUs (Intel Xeon).", "The learned potential PET-OMat, screening and relaxations of candidate slabs, 3 runs (at most 128 atoms): from 2.4 min (1 face) to 7.0 min (13 faces) on 16 vCPUs, summing to 12 min.", "r²SCAN relaxation in a fixed cell, 5 runs (cell with vacuum): from 37 s (84 atoms, 6 k-points, 5 steps) to 78 s (140 atoms, 6 k-points, 5 steps) on 16 vCPUs (AMD EPYC), summing to 4.2 min.", "r²SCAN relaxation in a fixed cell (56 atoms, 9 k-points, cell with vacuum, 5 steps): 61 s on 4 vCPUs (AMD EPYC 9R45).", "r²SCAN single point, 6 runs (cell with vacuum): from 19 s (84 atoms, 4 k-points) to 92 s (70 atoms, 16 k-points) on 16 vCPUs (AMD EPYC), summing to 4.0 min.", "r²SCAN single point, 6 runs: from 10 s (14 atoms, 72 k-points) to 41 s (56 atoms, 9 k-points, cell with vacuum) on 4 vCPUs, summing to 2.6 min.", "r²SCAN single point with band energies, 3 runs (cell with vacuum): from 62 s (84 atoms, 9 k-points, bands at 16 k-points) to 2.9 min (70 atoms, 16 k-points, bands at 38 k-points) on 16 vCPUs, summing to 6.5 min.", "r²SCAN single point with band energies, 2 runs (14 atoms, bands at 1 k-point): 6 s (32 k-points) and 6 s (45 k-points) on 4 vCPUs (AMD EPYC).", "HSE06 single point with band energies (14 atoms, 32 k-points, bands at 1 k-point): 19 s on 16 vCPUs (AMD EPYC).", "HSE06 single point, 2 runs (cell with vacuum): 3.2 min (42 atoms, 9 k-points) and 5.4 min (56 atoms, 4 k-points) on 16 vCPUs (AMD EPYC).", "HSE06 single point, unfinished (84 atoms, 4 k-points, cell with vacuum): 5.0 h on 16 vCPUs (AMD EPYC).", "Together these used 90 vCPU-hours.", "These runs were for 3 cuts of its faces together."]}}